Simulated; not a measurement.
{"formula": "KTlFe2I8", "space_group": "C2/m", "property": "Bader charges", "method": {"name": "r²SCAN+U+rVV10 (U = 2.5 eV on Fe), with Bader's analysis of the density", "program": "our DFT code", "known_error": "In our tests on over 100 crystals, our DFT code's and VASP's mean charges of an element differed by 0.01 e in the median, and by about 0.3 e at most, in perchlorates, where our DFT code's match a calculation with all the electrons."}, "notes": ["A Bader charge is not an oxidation state: in a salt it's usually smaller, and in an alloy it also counts how the atoms share the space.", "Our own script averages the atoms' charges, and gives any maximum of the density on a bond between two like atoms of a non-metal or metalloid to those atoms.", "The values leave out spin–orbit coupling.", "The remaining notes are on the crystal's structure and ground state.", "In our tests on five chlorides and bromides, the gap in r²SCAN with a U was up to 1.5 eV too narrow.", "With spin–orbit coupling a gap in r²SCAN+U+rVV10 is usually too narrow, so it needn't be nearer the real one than the gap without.", "r²SCAN+U+rVV10 can choose the wrong magnetic order, or give one to a crystal that really has none."], "caution": "The crystal's structure or ground state is in some doubt; see the notes after the results.", "structure": {"cell": {"a": 12.707, "b": 9.512, "c": 8.775, "beta": 108.45}, "sites": [["K", "2a", 0, 0, 0], ["Tl", "2c", 0, 0, 0.5], ["Fe", "4i", 0.3692, 0, 0.1919], ["I", "4i", 0.2458, 0, 0.373], ["I", "4i", 0.2555, 0, 0.8959], ["I", "8j", 0.0034, 0.2899, 0.257]], "relaxed_in": "r²SCAN+U+rVV10 (U = 2.5 eV on Fe)", "starting_structure": "a calculated one from the Alexandria database"}, "values": {"mean_charges_e": {"K": 0.84, "Tl": 0.65, "Fe": 1.15, "I": -0.47}, "mean_basin_volumes_Å3": {"K": 22.6, "Tl": 33.8, "Fe": 14.3, "I": 51.4}}, "ground_state": {"method": "r²SCAN+U+rVV10", "program": "our DFT code", "energy_above_hull_meV_per_atom": 96, "magnetic_order": "antiferromagnetic"}, "notes_on_the_results": {"notes": ["The remaining notes are on the crystal's structure and ground state.", "The crystal's relaxation began in space group P-3m1 with 12 atoms in the primitive cell, and didn't keep that symmetry.", "The ground state's band edges weren't searched for again with spin–orbit coupling, so its gap with that may be too wide."]}, "run_times": {"this_property": ["Our DFT code, r²SCAN+U+rVV10 single point with Bader charges (24 atoms, 72 k-points, spin-polarised): 4.2 min on 16 vCPUs (Intel Xeon)."]}}